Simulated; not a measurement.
{"reaction": "ZnH2 + NH3 → ZnH(NH2) + H2", "what": "Exchange of H in zinc dihydride with NH3, in the gas", "ligands": {"NH2": "amido"}, "about": "Each species is calculated as one uncharged molecule in vacuum, in its lowest form found, whatever its form in a real solid, liquid or vapour. Molecules are chosen to fill series, and some have never been made.", "series": ["Exchange of H in MH2 with NH3, in the gas", "Exchange of X in ZnX2 with NH3, in the gas", "Exchange of H in ZnH2 with a co-reactant, in the gas"], "method": {"program": "The DFT code, in Gaussian basis sets, with all electrons and scalar relativity (X2C).", "structures": "Shapes, conformers and spins were searched with the learned potential OrbMol-v2. The lowest few of each spin were then relaxed in PBE0-D3(BJ), which also gave the harmonic vibrations. That used x2c-TZVPPall on C and H, and the energies' basis on other atoms.", "energies": "Single points on those structures, each with a search for lower electronic states, in x2c-TZVPPall (quadruple zeta from K on) with added diffuse functions, and with no counterpoise correction. Open shells are unrestricted, and so is a singlet where that lowers it. Each species has the spin that is lowest in ωB97M-V, which is the main method. ωB97M(2) is a double hybrid.", "CCSD(T)": "On restricted Hartree–Fock orbitals, in x2c-TZVPPall, plus MP2's change on going to x2c-QZVPPall with added diffuse functions. Hf to Hg instead have cc-pwCVTZ-PP and cc-pwCVQZ-PP, with core potentials. The valence is correlated, with any shells just under it, and the rest is frozen. It isn't extrapolated to a complete basis.", "thermal_terms": "An ideal gas at 1 bar, of rigid rotors with PBE0-D3(BJ)'s unscaled harmonic vibrations. The entropy of modes under about 100 cm⁻¹ is damped by Grimme's formula. Only one conformer counts, so entropies and free energies of floppy molecules are rough. All the methods share these terms, and the spin–orbit shift.", "charges_and_bond_orders": "Intrinsic charges and spin populations come from the DFT code's own form of intrinsic atomic orbitals, and bond orders are Wiberg–Mayer indices in similar orbitals.", "spin_orbit_coupling": "Only degenerate radicals' first-order lowering is counted, from their PBE0 orbitals, or for a free atom from the DFT code's built-in PBE atom."}, "check_against_measurements": "This reaction counts as unchecked, as the check had too few cases like it. On 30 measured exchange enthalpies (nearly all the mean, per ligand, of replacing all of a centre's halides, methyls or hydrides with HF or water), ωB97M-V is off by a mean of 5 kJ/mol (11%), and passes the marks that were set beforehand.", "check_of_the_search": "Of 139 random reactions that were searched again, with 2.5 times the effort and other random starts, 0 of 263 species and 2 of 32 saddles came out over 4 kJ/mol lower. The largest fall in a barrier was 41 kJ/mol (13%). The reaction enthalpies moved by a mean of 0.1 kJ/mol (0.04%). That leaves out 1 whose repeat hadn't ended.", "products_less_reactants": {"enthalpy_at_298_K_kJ_per_mol": {"ωB97M-V": -8.3, "PBE0-D3(BJ)": -7.3, "r²SCAN-D4": -15.6, "ωB97M(2)": -13.1, "CCSD(T)": -18.2}, "agreement": "The 5 values agree on its sign. They span 11 kJ/mol, or 131% of ωB97M-V's.", "its_parts_kJ_per_mol": {"ωB97M-V electronic energy": 4.1, "spin–orbit shift": 0.0, "PBE0-D3(BJ) zero-point energy": -14.5, "heating to 298 K": 2.1}, "PBE0-D3(BJ)_entropy_at_298_K_J_per_mol_K": -2, "ωB97M-V_Gibbs_energy_at_1_bar_kJ_per_mol": {"298 K": -8, "500 K": -8, "700 K": -10}, "D3(BJ)_dispersion's_part_of_PBE0's_value_kJ_per_mol": -1.6}, "barrier": {"path": "One step, in the reactant's spin, in which one molecule of the co-reactant binds to the centre, and passes a hydrogen to the leaving ligand's donor atom. No other mechanism was searched, and one may be faster. Any complex of the two reactants isn't calculated here. Where a Lewis acid meets a base such as NH3 or H2O, the barrier from their complex can be higher by 100 kJ/mol or more.", "search": "It's the lowest found in 16 tries with the learned potential OrbMol-v2, refined in PBE0-D3(BJ). It was followed downhill to both sides in PBE0-D3(BJ) too.", "check_against_measurements": "This kind of step is unchecked, as the check had no such case. A check on 9 measured activation energies (of β-hydride elimination from alkyls of B, Al and Ga, and of the decay of SiH4, Si2H6 and GeH4) missed its marks, as only 5 gave a saddle in PBE0. With ωB97M-V added for such saddles, 9 of the same cases give one, and ωB97M-V is off by a mean of 10 kJ/mol (6.3%), and most on Si2H6, whose saddle lies under its products. Its changes between like molecules are 83% off, and too few are clear for a verdict.", "from_the_separate_reactants_to_the_saddle_without_tunnelling": {"enthalpy_at_298_K_kJ_per_mol": {"ωB97M-V": 103.1, "PBE0-D3(BJ)": 89.0, "r²SCAN-D4": 82.7, "ωB97M(2)": 102.8, "CCSD(T)": 95.3}, "agreement": "The 5 values agree on its sign. They span 20 kJ/mol, or 20% of ωB97M-V's.", "its_parts_kJ_per_mol": {"ωB97M-V electronic energy": 115.9, "spin–orbit shift": 0.0, "PBE0-D3(BJ) zero-point energy": -8.0, "heating to 298 K": -4.8}, "PBE0-D3(BJ)_entropy_at_298_K_J_per_mol_K": -113, "ωB97M-V_Gibbs_energy_at_1_bar_kJ_per_mol": {"298 K": 137, "500 K": 160, "700 K": 182}, "D3(BJ)_dispersion's_part_of_PBE0's_value_kJ_per_mol": -4.7}, "saddle_in_PBE0-D3(BJ)": {"imaginary_wavenumber_cm⁻¹": 1390, "breaking": [{"bond": "N–H", "length_Å": 1.376, "order": 0.38}, {"bond": "Zn–H", "length_Å": 1.91, "order": 0.08}], "forming": [{"bond": "H–H", "length_Å": 1.009, "order": 0.55}, {"bond": "Zn–N", "length_Å": 1.974, "order": 0.29}], "moving_hydrogen's_intrinsic_charge_e": 0.15, "centre's_intrinsic_charge_e": 1.19, "atoms_Å": "Zn 0.000 0.000 0.000; H 1.569 0.122 1.082; H -1.408 0.501 0.275; N 1.462 -0.871 -1.000; H 1.812 -0.360 0.229; H 1.449 -1.873 -1.143; H 1.824 -0.439 -1.842"}}, "rates": {"method": "Transition-state theory for this one path, with no tunnelling or recrossing, for a free precursor molecule in 100 Pa of the co-reactant. It's capped where the step or its reverse would outrun the collisions of hard spheres 5 Å across. Where the two bind by over about 90 kJ/mol, most of the precursor can be held as their complex, and reacts more slowly than this. It's the forward rate alone, in the high-pressure limit, so a small molecule at a reactor's pressure can be far slower, and a surface far faster. The rates aren't checked against measurements, and an error of 10 kJ/mol changes one 8-fold at 300 °C. The methods share their entropies, whose error can be tenfold too, and isn't in the spread.", "200 °C": {"log10_of_the_rate_per_s": {"ωB97M-V": -7.3, "PBE0-D3(BJ)": -5.8, "r²SCAN-D4": -5.1, "ωB97M(2)": -7.3, "CCSD(T)": -6.5}, "spread_across_methods_in_powers_of_ten": 2.3, "in_ωB97M-V": {"set_by": "the saddle", "ΔH_kJ_per_mol": 103, "log10_of_the_prefactor_of_exp(−ΔH/RT)_per_s": 4.1}}, "300 °C": {"log10_of_the_rate_per_s": {"ωB97M-V": -5.2, "PBE0-D3(BJ)": -4.0, "r²SCAN-D4": -3.4, "ωB97M(2)": -5.2, "CCSD(T)": -4.5}, "spread_across_methods_in_powers_of_ten": 1.9, "in_ωB97M-V": {"set_by": "the saddle", "ΔH_kJ_per_mol": 104, "log10_of_the_prefactor_of_exp(−ΔH/RT)_per_s": 4.2}}, "400 °C": {"log10_of_the_rate_per_s": {"ωB97M-V": -3.8, "PBE0-D3(BJ)": -2.7, "r²SCAN-D4": -2.2, "ωB97M(2)": -3.7, "CCSD(T)": -3.2}, "spread_across_methods_in_powers_of_ten": 1.6, "in_ωB97M-V": {"set_by": "the saddle", "ΔH_kJ_per_mol": 105, "log10_of_the_prefactor_of_exp(−ΔH/RT)_per_s": 4.4}}}, "species": [{"species": "ZnH2", "name": "zinc dihydride", "formula": "H2Zn", "spin": "singlet", "starts_relaxed": {"by the learned potential": 8, "by DFT, until clearly higher": 3}, "in_PBE0-D3(BJ)": {"bonds_to_the_centre": [{"ligand": "H", "count": 2, "distances_Å": {"Zn–H": 1.527}, "bond_order": 0.51, "relaxed_force_constant_N_per_m": 222, "ligand's_intrinsic_charge_e": -0.51}], "angles_degrees": {"H–Zn–H": [180]}, "centre's_charge_e": {"intrinsic": 1.02, "Bader": 0.73}, "dipole_moment_D": 0.0, "highest_filled_level_eV": -8.05, "orbital_gap_eV": 7.32, "zero_point_energy_kJ_per_mol": 31.2, "entropy_at_298_K_J_per_mol_K": 201, "strongest_harmonic_infrared_bands_[cm⁻¹,km/mol]": [[662, 300], [1944, 315]], "atoms_Å": "Zn 0.000 0.000 0.000; H 1.428 -0.131 0.524; H -1.428 0.131 -0.524"}}, {"species": "NH3", "name": "ammonia", "formula": "H3N", "smiles": "N", "spin": "singlet"}, {"species": "ZnH(NH2)", "name": "amidohydridozinc", "formula": "H3NZn", "spin": "singlet", "starts_relaxed": {"by the learned potential": 24, "by DFT, until clearly higher": 3}, "in_PBE0-D3(BJ)": {"bonds_to_the_centre": [{"ligand": "H", "count": 1, "distances_Å": {"Zn–H": 1.504}, "bond_order": 0.63, "relaxed_force_constant_N_per_m": 237, "ligand's_intrinsic_charge_e": -0.47}, {"ligand": "NH2", "count": 1, "distances_Å": {"Zn–N": 1.805}, "bond_order": 0.48, "relaxed_force_constant_N_per_m": 298, "ligand's_intrinsic_charge_e": -0.7}], "angles_degrees": {"H–Zn–N": [176]}, "centre's_charge_e": {"intrinsic": 1.17, "Bader": 0.88}, "dipole_moment_D": 0.82, "highest_filled_level_eV": -6.85, "orbital_gap_eV": 6.47, "zero_point_energy_kJ_per_mol": 81.0, "entropy_at_298_K_J_per_mol_K": 260, "strongest_harmonic_infrared_bands_[cm⁻¹,km/mol]": [[325, 147], [466, 45], [504, 46], [731, 54], [2018, 108]], "atoms_Å": "Zn 0.000 0.000 0.000; H -0.321 0.316 -1.435; N 0.294 -0.316 1.753; H 0.136 -1.237 2.132; H 1.101 0.083 2.208"}}, {"species": "H2", "name": "hydrogen", "formula": "H2", "smiles": "[H][H]", "spin": "singlet"}], "run_times": ["search over shapes, conformers and spins, with the learned potential OrbMol-v2, 4 runs (2 to 5 atoms): 10 to 34 s each on 4 vCPUs (AMD EPYC).", "PBE0-D3(BJ) relaxations and vibrations, in the DFT code, 4 runs (2 to 5 atoms): 3 to 99 s each on 4 vCPUs (AMD EPYC).", "single points in four functionals, with PBE0's charges and bond orders, in the DFT code, 5 runs (2 to 7 atoms): 10 to 48 s each on 4 vCPUs (AMD EPYC).", "CCSD(T) in a triple-zeta basis, and MP2 in a quadruple-zeta one, in the DFT code, 4 runs (2 to 5 atoms): 3 to 15 s each on 4 vCPUs (AMD EPYC).", "search for the saddle point, with the learned potential OrbMol-v2 (7 atoms): 72 s on 4 vCPUs (AMD EPYC).", "PBE0-D3(BJ) saddle search and vibrations, in the DFT code (7 atoms): 159 s on 4 vCPUs (AMD EPYC).", "CCSD(T) in a triple-zeta basis, and MP2 in a quadruple-zeta one, in the DFT code (7 atoms): 19 s on 8 vCPUs (AMD EPYC)."]}